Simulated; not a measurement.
{"formula": "Rb4CrS4", "space_group": "P4_2/nmc", "property": "refractive index and optical absorption", "method": {"name": "r²SCAN+rVV10 by independent particles, moved to HSE06's gap, without excitons, local fields, phonons or spin–orbit coupling", "program": "dft", "known_error": "We have no test on magnets, and in our tests on 54 other crystals with direct gaps over 1.2 eV, it missed the refractive index measured below the gap by 3% on average."}, "notes": ["In a magnet one shift for all transitions is crude, and those within an ion's own shell, which colour many such crystals, are missing.", "HSE06 can open a false gap in a magnetic chalcogenide, pnictide or intermetallic compound of V, Cr, Fe, Co or Ni that is really a metal, or make a real gap far too wide: in one of our tests three times the measured one.", "The onsets share the error of HSE06's gap. In our tests on 44 magnetic insulators of 3d metals, HSE06 missed the measured gap, mostly an edge of absorption, by 0.7 eV on average, and was usually too wide.", "The remaining notes are on the crystal's structure and ground state.", "Without a U, the gap in r²SCAN+rVV10 of a compound with moments on an open d shell can be several times too narrow.", "r²SCAN+rVV10 can choose the wrong magnetic order, or give one to a crystal that really has none."], "caution": "The crystal's structure or ground state is in some doubt; see the notes after the results.", "values": {"refractive_index_at_long_wavelengths": 1.95, "electronic_permittivity": 3.81, "refractive_index_at_589_nm": 2.11, "refractive_index_at_589_nm_by_polarisation": {"across c": 2.13, "along c": 2.06}, "birefringence_at_long_wavelengths": 0.03, "birefringence_at_589_nm": 0.076, "abbe_number": null, "onset_of_direct_absorption_at_1_per_μm_eV": 2.45, "onset_above_band_gap_eV": 0.15, "onset_of_direct_absorption_at_10_per_μm_eV": 2.51, "direct_absorption_at_589_nm_per_μm": 0, "efficiency_of_an_ideal_solar_cell_0.5_μm_thick_by_direct_absorption_percent": 11.3}, "structure": {"origin_choice": 2, "cell": {"a": 9.049, "c": 6.933}, "sites": [["Rb", "8g", 0.25, 0.0292, 0.6021], ["Cr", "2a", 0.75, 0.25, 0.75], ["S", "8g", 0.25, 0.5479, 0.0744]], "relaxed_in": "r²SCAN+rVV10", "starting_structure": "a calculated one from the Alexandria database"}, "ground_state": {"method": "r²SCAN+rVV10", "program": "dft", "energy_above_hull_meV_per_atom": 16, "magnetic_order": "ferromagnetic", "kind_of_order_is_decided_in_this_method": false}, "notes_on_the_results": {"notes": ["Every transition is moved up by 1.15 eV, which makes the least direct gap 2.45 eV, as in HSE06. The band gap in HSE06 is 2.31 eV, and without phonons nothing is absorbed between the two.", "The transition across r²SCAN+rVV10's least direct gap, at Γ, is weak: its Kane energy 2|p|²/m is 0.19 eV, as a mean over polarisations (0.28 across c and 0.00 along c). That is summed over the 2 transitions within about 0.03 eV of the lowest. The first transition at that point whose mean Kane energy is 1 eV or more lies 1.75 eV higher. But absorption is strong just above that gap, so the transition across the least direct gap doesn't describe the edge.", "The polarisations' onsets lie close together: their spread, from where one reaches 1 per μm to where all do, is 0.07 eV.", "Up to 9 eV, the mean ε₂, smoothed by 0.1 eV, has 5 peaks, of which the lowest in energy and the most prominent are 1.4 at 2.6 eV, 1.7 at 3.6 eV, 4.6 at 4.7 eV and 5.6 at 5.9 eV.", "The mean index rises by 0.1585 from 656 to 486 nm, for an Abbe number of 7.0, which doesn't count, since the crystal absorbs at or near those wavelengths.", "Sunlight (AM1.5G) offers 8.8 mA/cm² above the band gap of 2.31 eV, of which a film 500 nm thick on a mirror, with no reflection at its front, absorbs 6.2 by direct transitions. With only the radiative loss of a perfect absorber with that gap, a film's efficiency would be 11.3%.", "The remaining notes are on the crystal's structure and ground state.", "The crystal lies 16 meV per atom above another structure of this formula, one built by analogy with a form of Rb₄SnS₄, in space group P-43n.", "The magnetic order is undecided, since the lowest states are too close to rank with confidence.", "The gap depends on the order: in r²SCAN+rVV10 and on the same k-points, another state, with opposed spins and no net moment, has a gap that is 0.16 eV wider."]}, "run_times": {"this_property": ["HSE06 single point with band energies (18 atoms, 3×3×3 k-mesh, bands at 6 k-points, spin-polarised): 39 s on 16 vCPUs (AMD EPYC).", "r²SCAN+rVV10 single point with independent-particle optics (18 atoms, 64 k-points, 185 bands, k·p interpolation between the k-points, spin-polarised): 55 s on 16 vCPUs (Intel Xeon).", "r²SCAN+rVV10 single point with independent-particle optics (18 atoms, 64 k-points, 1 k-point for the optics, 39 empty bands, spin-polarised): 34 s on 16 vCPUs (AMD EPYC).", "Together these used 34 vCPU-minutes."]}}